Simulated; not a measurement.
{"formula": "CeNF", "space_group": "R-3m", "property": "spin–orbit splittings at the band edges", "method": {"name": "r²SCAN with spin–orbit coupling", "program": "dft", "known_error": "In our tests on 11 semiconductors with no atom heavier than tellurium, r²SCAN's split-off energies were typically 5% under the measured ones (in Carrier and Wei, arXiv:cond-mat/0403409), while its gaps are usually too narrow, and its spin splittings have had only one test against measurement (Sakano et al., arXiv:1205.3005)."}, "notes": ["The bands, and so the gap, were made self-consistent with spin–orbit coupling, with no atom moved.", "The crystal has an inversion, which with time reversal keeps every level twofold, so no band's spins are split.", "Coordinates of k are in the reciprocal axes of the conventional cell.", "The remaining notes are on the crystal's structure and ground state.", "The gap in r²SCAN is typically 20 to 30% too narrow, by our tests."], "caution": "The crystal's structure or ground state is in some doubt; see the notes after the results.", "values": {"r²SCAN_gap_without_the_coupling_eV": 1.14, "r²SCAN_gap_with_the_coupling_eV": 1.07, "valence_top_at": "near k = (0.33, 0.33, 0)", "conduction_bottom_at": "zone-boundary point k = (0, 0.5, 1)", "valence_spin_splitting_meV": 0, "valence_spin_splitting_coefficient_α_eV_Å": 0, "conduction_spin_splitting_meV": 0, "conduction_spin_splitting_coefficient_α_eV_Å": 0}, "structure": {"cell": {"a": 3.888, "c": 19.833}, "sites": [["Ce", "6c", 0, 0, 0.239], ["N", "6c", 0, 0, 0.1243], ["F", "6c", 0, 0, 0.3696]], "relaxed_in": "r²SCAN", "starting_structure": "a calculated one from the Alexandria database"}, "ground_state": {"method": "r²SCAN", "program": "dft", "energy_above_hull_meV_per_atom": 17, "magnetic_order": "none"}, "notes_on_the_results": {"notes": ["Without the coupling, neither edge is a threefold level that lies clear of the other bands, so no split-off energy is given.", "The remaining notes are on the crystal's structure and ground state.", "The crystal lies 17 meV per atom above another structure of this formula, one from Alexandria in space group P4/nmm."]}, "run_times": {"this_property": ["r²SCAN+SOC single point with band energies (6 atoms, 108 k-points, with a search for the band edges over many further k-points): 8 s on 16 vCPUs (Intel Xeon)."]}}